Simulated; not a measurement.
{"formula": "Rb2YAcSe4", "space_group": "P2/m", "property": "effective masses", "method": {"name": "r²SCAN+rVV10 without spin–orbit coupling or phonons, as the bare bands' conductivity masses, averaged over each edge's carriers at 300 K", "program": "The DFT code and BoltzTraP2 26.3.1", "known_error": "In our tests against HSE06 with spin–orbit coupling, r²SCAN's mean masses were 8% off for the electrons of 12 semiconductors and 13% off for the holes of nine, which were mostly too light."}, "notes": ["A carrier's mass is the harmonic mean over directions.", "The distance to the next band is the least at one k-point, among the states within 0.1 eV of the edge.", "Spin–orbit coupling on its heavy atoms can change the masses markedly.", "Coordinates of k are in the reciprocal axes of the conventional cell.", "The remaining notes are on the crystal's structure and ground state.", "The gap in r²SCAN+rVV10 is typically 20 to 30% too narrow, by our tests.", "With spin–orbit coupling a gap in r²SCAN+rVV10 is usually too narrow, so it needn't be nearer the real one than the gap without."], "values": {"electron_mass_mₑ": 0.6, "electron_masses_by_direction_mₑ": {"along b": 0.53, "at 2° from a": 0.54, "at 2° from the normal to the ab plane": 0.78}, "electron_density_of_states_mass_mₑ": 0.86, "effective_density_of_conduction_states_at_300_K_per_cm3": 2e+19, "conduction_bottom_at": "zone-boundary point k = (0.5, 0.5, −0.5)", "distance_to_the_next_conduction_band_eV": 0.06, "hole_mass_mₑ": 0.95, "hole_masses_by_direction_mₑ": {"at 5° from a": 0.57, "along b": 0.92, "at 5° from the normal to the ab plane": 3.2}, "hole_density_of_states_mass_mₑ": 1.3, "effective_density_of_valence_states_at_300_K_per_cm3": 3.6e+19, "valence_top_at": "Γ", "distance_to_the_next_valence_band_eV": 0.0}, "structure": {"cell": {"a": 7.621, "b": 4.389, "c": 8.305, "beta": 107.67}, "sites": [["Rb", "1a", 0, 0, 0], ["Rb", "1e", 0.5, 0.5, 0], ["Y", "1f", 0, 0.5, 0.5], ["Ac", "1g", 0.5, 0, 0.5], ["Se", "2m", 0.2171, 0, 0.7], ["Se", "2n", 0.246, 0.5, 0.2924]], "relaxed_in": "r²SCAN+rVV10", "starting_structure": "a calculated one from the Alexandria database"}, "ground_state": {"method": "r²SCAN+rVV10", "program": "dft", "energy_above_hull_meV_per_atom": 23, "magnetic_order": "none"}, "run_times": {"this_property": ["r²SCAN+rVV10 single point with band energies, 6 runs (8 atoms, 36 k-points): from 7 s (bands at 97 k-points) to 33 s (bands at 320 k-points) on 16 vCPUs, summing to 1.9 min.", "BoltzTraP2, band interpolation and Boltzmann transport (8 atoms, 6 bands, 677 irreducible k-points): 23 s on 4 vCPUs (AMD EPYC).", "Together these used 32 vCPU-minutes."]}}